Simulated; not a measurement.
{"formula": "Sc8Au2C3N3", "space_group": "P-3m1", "property": "optical response and colour of a metal", "method": {"name": "r²SCAN", "program": "dft", "known_error": "In our tests on 21 metals, its reflectance near 633 nm missed the measured one by 4 percentage points in the median, but by 19 to 28 in copper, TiN and AuAl₂, and in an earlier test by 38 in VN."}, "notes": ["The spectrum is that of independent particles, without local fields or spin–orbit coupling. The free electrons' damping isn't calculated, but taken as 0.1 eV. The transitions between bands are smeared by 0.1 eV, and their lifetimes, which would smooth peaks and dips, are left out.", "A reflectance is a flat surface's at normal incidence, and the colour is that of its mirror reflection in daylight. They and ε are means over polarisations. The film is free-standing and has that mean ε, and the sunlight is AM1.5G. The sphere is far smaller than the wavelength, and a value for a range is a mean over photon energy. The dip is the lowest clear local minimum from 390 to 750 nm, and its place is only rough.", "The lowest plasmon is taken as the first energy at which ε₁ rises through zero with an ε₂ under 2, or under 5 if that zero is sharp. The strongest peak of energy loss can lie far higher. Over 8 eV ε₁ often grazes zero, so the plasmon can be many eV wide, and another zero could have counted. Its energy hasn't been tested against measurement."], "values": {"unscreened_plasma_energy_of_free_electrons_eV": 2.74, "least_unscreened_plasma_energy_over_polarisations_eV": 0.54, "polarisation_of_plasmon_and_onset": "across c", "lowest_plasmon_eV": 12.46, "interband_onset_eV": null, "reflectance_percent": {"450 nm": 35, "550 nm": 47, "633 nm": 52, "650 nm": 51}, "permittivity_at_633_nm": {"ε1": -2.0, "ε2": 15}, "dip_in_reflectance": {"wavelength_nm": 410, "reflectance_percent": 26}, "interband_ε2": {"0.5 eV": 58, "0.75 eV": 37, "1 eV": 24, "1.25 eV": 19, "1.5 eV": 14, "2 eV": 14, "3 eV": 5.2, "5 eV": 6.5}, "plasmonic_quality_−ε1/ε2_at_633_nm": 0.13, "colour_CIELAB": {"L*": 75, "a*": -1, "b*": 16, "C*": 16}, "sunlight_absorbed_by_an_opaque_piece_percent": 49, "daylight_through_a_10_nm_film_percent": 39, "width_of_hyperbolic_range_eV": 0.0, "absorption_of_a_small_sphere_in_water_um2_per_um3": {"400 to 700 nm": 26, "700 to 1350 nm": 8.1}, "mean_interband_ε2_from_800_to_2500_nm": 28}, "structure": {"cell": {"a": 3.285, "c": 24.284}, "sites": [["Sc", "2c", 0, 0, 0.161], ["Sc", "2c", 0, 0, 0.3466], ["Sc", "2d", "1/3", "2/3", 0.0553], ["Sc", "2d", "1/3", "2/3", 0.449], ["Au", "2d", "1/3", "2/3", 0.2584], ["C", "1a", 0, 0, 0], ["C", "2d", "1/3", "2/3", 0.8825], ["N", "1b", 0, 0, 0.5], ["N", "2d", "1/3", "2/3", 0.6082]], "relaxed_in": "r²SCAN", "starting_structure": "a calculated one from the Open Quantum Materials Database"}, "ground_state": {"method": "r²SCAN", "program": "dft", "energy_above_hull_meV_per_atom": 114, "magnetic_order": "none"}, "notes_on_the_results": {"notes": ["The free electrons' plasma energy is 2.74 eV (3.3 across c and 0.5 along c). The plasmon is given for light polarised across c, where the crystal conducts best. That polarisation's ε₁ first rises through zero at 1.47 eV, but with an ε₂ of 12 that is too damped to count as a plasmon. The lowest zero that is sharp, or has little loss, is the plasmon at 12.46 eV.", "Up to 8 eV, the mean ε₂ of the transitions between bands has local peaks of 7.9 at 3.4 eV and 7.3 at 5.7 eV. For light polarised across c, the ε₂ of the transitions between bands is already over 1 at 0.3 eV, the lowest energy that is looked at, so no onset is given. A clear window, in which it stays under 1 just above the plasmon, is looked for only where the plasmon lies under 5 eV.", "At 633 nm, by axis, ε is −4.2 + 16i across c and 2.4 + 14i along c. Depending on the polarisation, it reflects 56% across c and 45% along c, a contrast of 10 points by the unrounded values.", "Between 0.5 and 5 eV, a small sphere of it in water absorbs with its most prominent peak at 2.84 eV, where its cross-section for each volume is 36 μm² per μm³ and ε is −1.1 + 5.2i for the polarisation that absorbs most. The sphere's plasmon needs ε₁ near −3.5 and a small ε₂.", "From 0.3 eV, the lowest energy that is looked at, to 0.87 eV, ε₁ is negative for one polarisation and positive for another, and that is the widest of several such stretches. But to count as hyperbolic it has to be larger in size than ε₂ in both, and no such range is 0.05 eV wide. Within that stretch it comes nearest at 0.72 eV, where ε is −25 + 41i across c and 22 + 38i along c."]}, "run_times": {"this_property": ["r²SCAN single point with independent-particle optics (16 atoms, 338 k-points, 189 bands, k·p interpolation between the k-points): 2.4 min on 4 vCPUs (Intel Xeon)."]}}